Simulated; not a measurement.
{"reaction": "V(NtBu)(NH2)3 → V(NtBu)(NH2)2 + NH2", "what": "Loss of NH2 from triamido(tert-butylimido)vanadium as a radical, in the gas", "ligands": {"NtBu": "tert-butylimido", "NH2": "amido"}, "about": "Each species is calculated as one uncharged molecule in vacuum, in its lowest form found, whatever its form in a real solid, liquid or vapour. Molecules are chosen to fill series, and some have never been made.", "series": ["Loss of NH2 from M(NtBu)(NH2)3 as a radical, in the gas", "Loss of X from V(NtBu)X3 as a radical, in the gas"], "method": {"program": "The DFT code, in Gaussian basis sets, with all electrons and scalar relativity (X2C).", "structures": "Shapes, conformers and spins were searched with the learned potential OrbMol-v2. The lowest few of each spin were then relaxed in PBE0-D3(BJ), which also gave the harmonic vibrations. That used x2c-TZVPPall on C and H, and the energies' basis on other atoms.", "energies": "Single points on those structures, each with a search for lower electronic states, in x2c-TZVPPall (quadruple zeta from K on) with added diffuse functions, and with no counterpoise correction. Open shells are unrestricted, and so is a singlet where that lowers it. Each species has the spin that is lowest in ωB97M-V, which is the main method. ωB97M(2) is a double hybrid. Its second-order term can fail badly for a partly filled d shell, above all in the first row.", "CCSD(T)": "On restricted Hartree–Fock orbitals, in x2c-TZVPPall, plus MP2's change on going to x2c-QZVPPall with added diffuse functions. Hf to Hg instead have cc-pwCVTZ-PP and cc-pwCVQZ-PP, with core potentials. The valence is correlated, with any shells just under it, and the rest is frozen. It isn't extrapolated to a complete basis.", "thermal_terms": "An ideal gas at 1 bar, of rigid rotors with PBE0-D3(BJ)'s unscaled harmonic vibrations. The entropy of modes under about 100 cm⁻¹ is damped by Grimme's formula. Only one conformer counts, so entropies and free energies of floppy molecules are rough. All the methods share these terms, and the spin–orbit shift.", "charges_and_bond_orders": "Intrinsic charges and spin populations come from the DFT code's own form of intrinsic atomic orbitals, and bond orders are Wiberg–Mayer indices in similar orbitals.", "spin_orbit_coupling": "Only degenerate radicals' first-order lowering is counted, from their PBE0 orbitals, or for a free atom from the DFT code's built-in PBE atom."}, "check_against_measurements": "This reaction counts as unchecked, as the check had too few cases like it. On 30 measured transition metals' bond enthalpies (nearly all to F, Cl or methyl, and none of them to Zr or Hf), ωB97M-V is off by a mean of 18 kJ/mol (4.8%), and passes the marks that were set beforehand.", "check_of_the_search": "Of 139 random reactions that were searched again, with 2.5 times the effort and other random starts, 0 of 263 species and 2 of 32 saddles came out over 4 kJ/mol lower. The largest fall in a barrier was 41 kJ/mol (13%). The reaction enthalpies moved by a mean of 0.1 kJ/mol (0.04%). That leaves out 1 whose repeat hadn't ended.", "doubts": ["Some of these results are doubtful; see the notes after them."], "products_less_reactants": {"enthalpy_at_298_K_kJ_per_mol": {"ωB97M-V": 294.8, "PBE0-D3(BJ)": 298.8, "r²SCAN-D4": 319.8, "ωB97M(2)": 339.3, "CCSD(T)": 322.4}, "agreement": "The 5 values agree on its sign. They span 45 kJ/mol, or 15% of ωB97M-V's.", "its_parts_kJ_per_mol": {"ωB97M-V electronic energy": 309.0, "spin–orbit shift": 0.0, "PBE0-D3(BJ) zero-point energy": -19.2, "heating to 298 K": 5.0}, "PBE0-D3(BJ)_entropy_at_298_K_J_per_mol_K": 178, "ωB97M-V_Gibbs_energy_at_1_bar_kJ_per_mol": {"298 K": 242, "500 K": 206, "700 K": 171}, "D3(BJ)_dispersion's_part_of_PBE0's_value_kJ_per_mol": 9.5}, "the_broken_bond_in_PBE0-D3(BJ)": {"ligand": "NH2", "distances_Å": {"V–N": 1.852}, "bond_order": 0.99, "relaxed_force_constant_N_per_m": 321, "ligand's_intrinsic_charge_e": -0.33, "ligand's_Bader_charge_e": -0.49, "electronic_energy_to_part_the_unrelaxed_fragments_kJ_per_mol": 358, "their_relaxation_afterwards_kJ_per_mol": {"the rest": -41, "the ligand": -4}}, "ceilings_on_the_rate": {"method": "A rough ceiling, as no path was searched: the equilibrium constant, times the rate at which the two products would rejoin if every collision of hard spheres 5 Å across did so, and at most kT/h. A barrier to rejoining, a change of spin or the need to line up makes the real rate lower, perhaps by powers of ten. It's the forward rate alone, in the high-pressure limit, so a small molecule at a reactor's pressure can be far slower, and a surface far faster. The rates aren't checked against measurements, and an error of 10 kJ/mol changes one 8-fold at 300 °C. The methods share their entropies, whose error can be tenfold too, and isn't in the spread.", "200 °C": {"log10_of_the_rate_per_s": {"ωB97M-V": -13.2, "PBE0-D3(BJ)": -13.7, "r²SCAN-D4": -16.0, "ωB97M(2)": -18.1, "CCSD(T)": -16.3}, "spread_across_methods_in_powers_of_ten": 4.9, "in_ωB97M-V": {"set_by": "the products' parting", "ΔH_kJ_per_mol": 294, "log10_of_the_prefactor_of_exp(−ΔH/RT)_per_s": 19.2}}, "300 °C": {"log10_of_the_rate_per_s": {"ωB97M-V": -7.6, "PBE0-D3(BJ)": -8.0, "r²SCAN-D4": -9.9, "ωB97M(2)": -11.7, "CCSD(T)": -10.1}, "spread_across_methods_in_powers_of_ten": 4.1, "in_ωB97M-V": {"set_by": "the products' parting", "ΔH_kJ_per_mol": 293, "log10_of_the_prefactor_of_exp(−ΔH/RT)_per_s": 19.1}}, "400 °C": {"log10_of_the_rate_per_s": {"ωB97M-V": -3.7, "PBE0-D3(BJ)": -4.0, "r²SCAN-D4": -5.6, "ωB97M(2)": -7.1, "CCSD(T)": -5.8}, "spread_across_methods_in_powers_of_ten": 3.5, "in_ωB97M-V": {"set_by": "the products' parting", "ΔH_kJ_per_mol": 292, "log10_of_the_prefactor_of_exp(−ΔH/RT)_per_s": 19.0}}}, "species": [{"species": "V(NtBu)(NH2)3", "name": "triamido(tert-butylimido)vanadium", "formula": "C4H15N4V", "spin": "singlet", "starts_relaxed": {"by the learned potential": 48, "by DFT, until clearly higher": 3}, "in_PBE0-D3(BJ)": {"bonds_to_the_centre": [{"ligand": "NtBu", "count": 1, "distances_Å": {"V–N": 1.61}, "bond_order": 2.1, "relaxed_force_constant_N_per_m": 737, "ligand's_intrinsic_charge_e": -0.29}, {"ligand": "NH2", "count": 3, "distances_Å": {"V–N": 1.852}, "bond_order": 0.99, "relaxed_force_constant_N_per_m": 321, "ligand's_intrinsic_charge_e": -0.33}], "angles_degrees": {"N–V–N": [108, 111]}, "centre's_charge_e": {"intrinsic": 1.28, "Bader": 2.07}, "dipole_moment_D": 0.47, "highest_filled_level_eV": -6.5, "orbital_gap_eV": 5.75, "zero_point_energy_kJ_per_mol": 532.3, "entropy_at_298_K_J_per_mol_K": 474, "strongest_harmonic_infrared_bands_[cm⁻¹,km/mol]": [[438, 192], [751, 325], [1346, 308], [1530, 111], [3576, 108]], "atoms_Å": "V 0.000 0.000 0.000; C -0.429 3.784 -0.225; C -1.294 2.644 -0.761; C -2.689 2.703 -0.141; C -1.388 2.721 -2.284; N -0.685 1.401 -0.402; H -0.875 4.750 -0.474; H -0.336 3.713 0.859; H 0.570 3.740 -0.662; H -3.299 1.872 -0.500; H -3.185 3.639 -0.406; H -2.625 2.640 0.946; H -0.394 2.649 -2.729; H -1.999 1.903 -2.668; H -1.840 3.667 -2.591; N -1.205 -0.949 1.038; H -1.273 -1.954 0.961; H -2.034 -0.576 1.471; N 0.391 -0.919 -1.560; H 0.030 -0.708 -2.476; H 1.231 -1.475 -1.635; N 1.544 0.373 0.951; H 1.835 -0.218 1.717; H 1.998 1.270 1.013"}}, {"species": "V(NtBu)(NH2)2", "name": "diamido(tert-butylimido)vanadium", "formula": "C4H13N3V", "spin": "doublet", "⟨S²⟩_in_ωB97M-V": 0.774, "starts_relaxed": {"by the learned potential": 32, "by DFT, until clearly higher": 1}, "in_PBE0-D3(BJ)": {"bonds_to_the_centre": [{"ligand": "NtBu", "count": 1, "distances_Å": {"V–N": 1.624}, "bond_order": 2.09, "relaxed_force_constant_N_per_m": 708, "ligand's_intrinsic_charge_e": -0.36}, {"ligand": "NH2", "count": 2, "distances_Å": {"V–N": 1.866}, "bond_order": 0.96, "relaxed_force_constant_N_per_m": 321, "ligand's_intrinsic_charge_e": -0.4}], "angles_degrees": {"N–V–N": [114, 132]}, "centre's_charge_e": {"intrinsic": 1.16, "Bader": 1.8}, "centre's_intrinsic_spin_population": 1.27, "dipole_moment_D": 0.78, "highest_filled_level_eV": -6.0, "orbital_gap_eV": 4.98, "zero_point_energy_kJ_per_mol": 462.6, "entropy_at_298_K_J_per_mol_K": 458, "strongest_harmonic_infrared_bands_[cm⁻¹,km/mol]": [[533, 198], [667, 100], [761, 185], [1325, 326], [1532, 85]], "atoms_Å": "V 0.000 0.000 0.000; C 3.173 -2.060 0.561; C 2.963 -0.547 0.511; C 3.352 0.083 1.847; C 3.795 0.061 -0.618; N 1.579 -0.275 0.260; H 4.221 -2.297 0.757; H 2.886 -2.513 -0.389; H 2.563 -2.500 1.351; H 4.403 -0.113 2.072; H 2.742 -0.330 2.652; H 3.197 1.162 1.818; H 3.639 1.139 -0.668; H 3.509 -0.373 -1.577; H 4.858 -0.131 -0.452; N -0.507 1.784 0.205; H 0.080 2.565 0.454; H -1.457 2.114 0.090; N -0.978 -1.538 -0.397; H -1.975 -1.546 -0.573; H -0.630 -2.483 -0.460"}}, {"species": "NH2", "name": "aminyl radical", "formula": "H2N", "smiles": "[NH2]", "spin": "doublet", "⟨S²⟩_in_ωB97M-V": 0.753}], "notes_on_the_results": {"doubts": ["ωB97M-V's reaction energy is 28 kJ/mol below CCSD(T)'s 337 (both electronic), so the main value is unsure."]}, "run_times": ["search over shapes, conformers and spins, with the learned potential OrbMol-v2, 3 runs (3 to 24 atoms): 13 to 442 s each on 4 vCPUs (AMD EPYC).", "PBE0-D3(BJ) relaxations and vibrations, in the DFT code, 2 runs (21 to 24 atoms): 509 to 522 s each on 8 vCPUs (AMD EPYC).", "single points in four functionals, with PBE0's charges and bond orders, in the DFT code, 2 runs (21 to 24 atoms): 208 to 386 s each on 8 vCPUs (AMD EPYC).", "PBE0-D3(BJ) relaxations and vibrations, in the DFT code (3 atoms): 11 s on 4 vCPUs (AMD EPYC).", "single points in four functionals, with PBE0's charges and bond orders, in the DFT code (3 atoms): 13 s on 4 vCPUs (AMD EPYC).", "CCSD(T) in a triple-zeta basis, and MP2 in a quadruple-zeta one, in the DFT code, 2 runs (21 to 24 atoms): 27 to 90 s each on one H200.", "CCSD(T) in a triple-zeta basis, and MP2 in a quadruple-zeta one, in the DFT code (3 atoms): 6 s on 4 vCPUs (AMD EPYC).", "PBE0-D3(BJ) single points of the two unrelaxed fragments, in the DFT code (21 atoms): 20 s on 8 vCPUs (AMD EPYC)."]}